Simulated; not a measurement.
{"formula": "MgHg2CdTe4", "space_group": "I-42m", "property": "point defect", "of": {"defect": "Hg vacancy"}, "method": {"name": "r²SCAN+rVV10 supercell at one k-point, searched from several starting structures in PBEsol, corrected for its size, and set against HSE06's band edges", "program": "VASP 6.6.1, with our DFT code for the band edges and the permittivity, and pydefect 0.10.1 for the correction", "known_error": "This sort of defect wasn't checked systematically, but donors' levels deeper than 0.1 eV were 0.4 eV from measured ones on average, and anion vacancies' 0.6 eV; formation energies were 0.5 eV off for Schottky and Frenkel pairs, nearly all in halides, and a like calculation of neutral oxygen vacancies was 0.8 eV off."}, "notes": ["Charges from +4 to −2 were calculated, in a supercell of 48 atoms whose images lie 12.2 Å apart. There, at one mean-value k-point, away from Γ, VASP relaxed 26 defect structures with PBEsol, and then, with r²SCAN+rVV10, the best at each charge that the defect held. A relaxation stops, often at its first step in the second functional, once it is predicted to gain under 4 meV more in the first or 8 meV in the second, and that gain is counted. One that runs out of steps may have up to 50 meV left. The size correction (after Kumagai and Oba) uses a static permittivity of 13.0 to 15.5 by axis.", "The remaining notes are on the crystal's structure and ground state.", "The ground state's two gaps alone don't show whether spin–orbit coupling has inverted the bands.", "Without spin–orbit coupling, a narrow gap in r²SCAN+rVV10 of a compound of Sb, Te, Hg or Tl can be too wide as well as too narrow.", "With spin–orbit coupling a gap in r²SCAN+rVV10 is usually too narrow, unless the bands are inverted, so it needn't be nearer the real one than the gap without."], "caution": "Some of these results are doubtful; see the notes after them.", "values": {"host_band_gap_eV": 1.11, "stable_charges": [2, 0, -2], "transition_levels": [{"charges": "+2/0", "above_valence_band_eV": 0.01, "below_conduction_band_eV": 1.1}, {"charges": "0/-2", "above_valence_band_eV": 0.39, "below_conduction_band_eV": 0.72}], "formation_energy_with_fermi_level_at_valence_band_top_eV": {"+4": 2.12, "+3": 1.77, "+2": 1.61, "+1": 2.59, "0": 1.63, "-2": 2.42}, "formation_energy_with_fermi_level_in_mid_gap_eV": 1.31, "growth_for_these_energies": {"favours_the_defect": "most", "chemical_potentials_from_elements_at_0_K_eV": {"Hg": -0.23}, "in_equilibrium_with": ["the phases into which the crystal would decompose, in its place", "solid HgTe from the Materials Project", "solid MgTe from the Materials Project", "solid MgTe₂ from the Materials Project"]}, "opposite_growth": {"chemical_potentials_from_elements_at_0_K_eV": {"Hg": 0.0}, "in_equilibrium_with": ["the phases into which the crystal would decompose, in its place", "elemental Hg"], "adds_to_formation_energy_eV": 0.23}}, "structure": {"cell": {"a": 6.513, "c": 12.954}, "sites": [["Mg", "2a", 0, 0, 0], ["Hg", "4d", 0, 0.5, 0.25], ["Cd", "2b", 0, 0, 0.5], ["Te", "8i", 0.2475, 0.2475, 0.1231]], "relaxed_in": "r²SCAN+rVV10", "starting_structure": "a calculated one from the Alexandria database"}, "ground_state": {"method": "r²SCAN+rVV10", "program": "our DFT code", "energy_above_hull_meV_per_atom": 11, "magnetic_order": "none"}, "notes_on_the_results": {"notes": ["Aligned by the mean electrostatic potential, HSE06's valence-band top lies 0.22 eV below r²SCAN+rVV10's, and its conduction-band bottom 0.18 eV above r²SCAN+rVV10's, whose gap is 0.71 eV with the supercell's settings. These values leave out spin–orbit coupling, which narrows the ground state's gap by 0.24 eV. Unless it is said below, a deep level stays put while those edges move, so its depth changes by that edge's shift.", "The level (+2/0) takes more than one electron at once (negative U), and there the charge +1 lies 0.96 eV higher. The level (0/−2) takes more than one electron at once (negative U), and there the charge −1 lies 0.28 eV higher by a hydrogen-like estimate.", "At a charge of −2, its 4 nearest Te (at first 2.83 Å away) move about 0.3 Å inwards. At a charge of 0, its 4 nearest Te (at first 2.83 Å away) move by 0.2 to 0.7 Å inwards, and two Te have formed a bond of 2.83 Å. At a charge of +2, one Te atom nearby moves 2.2 Å towards the site, and then has 2 Te at 2.80 Å and 1 Mg at 3.14 Å.", "At a charge of +4 it or the atoms near it can rearrange, but the best such structure that was found misses being stable by 0.51 eV where it comes nearest: one Te atom nearby moves 2.8 Å, into the empty site, and then has 3 Te at 2.81 Å.", "These energies put the crystal 11 meV per atom above its competing phases of other formulas, which is within the functional's error, so it is taken as level with them, which narrows the chemical potentials' range or fixes them.", "At a charge of 0 or above, the vacancy's holes can bond the anions around it in many ways. So further starting structures brought those anions together, or moved one towards the empty site. The most promising new structures, if any, were also relaxed in r²SCAN+rVV10, and count where it finds them clearly lower. A still lower one isn't ruled out. That near the valence-band top, and at so high a charge, (+2/0) may not lie in the gap at all, given the error of the correction for the cell's size.", "At a charge of +3, where it isn't stable, the last carriers may be the band's own, which only so small a cell holds near the defect. The level (+2/0) lies inside r²SCAN's own valence band, and would leave the gap if it moved with that edge to HSE06's. Only the nearest neighbours are listed, so longer bonds may be left out."]}, "run_times": {"this_property": ["Our DFT code, r²SCAN single point, 2 runs (8 atoms): 9 s (32 k-points) and 15 s (147 k-points) on 4 vCPUs (AMD EPYC).", "Our DFT code, r²SCAN single point with band energies, 3 runs (8 atoms, 75 k-points): from 11 s (bands at 3 k-points) to 27 s (bands at 61 k-points) on 4 vCPUs (AMD EPYC), summing to 50 s.", "Our DFT code, HSE06 single point (8 atoms, 75 k-points): 44 s on 16 vCPUs (AMD EPYC).", "Our DFT code, r²SCAN DFPT Γ-point phonons, permittivity and Born charges with their ground state (8 atoms, 147 k-points, further k-points of its own for the field's response): 89 s on 16 vCPUs (AMD EPYC).", "pydefect, finite-size charge corrections, 25 runs: 2 to 3 s each on 4 vCPUs, summing to 66 s.", "Its runs, timed or not, include those on the perfect crystal, and any on an element, but not those behind its hull of competing phases."]}}